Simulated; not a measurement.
{"series": "Permittivity and gap: rutile TiO₂ with 2 Al for Ti and 1 O vacancy in 16 formula units, in the lowest arrangement found, as a (101) film strained towards the lattice of MoO₂", "what_changes": "the share of the misfit", "about": "These values are gathered from the members' own records, and the series may have further members that aren't given here. A pair of members is compared in the methods that have both. The methods disagree on it if two put it in opposite orders, each by more than any stated margin, and it's otherwise too close to tell if one is within that margin. Signs are counted likewise. A percentage is null where the mean size is within the margin. Agreement between methods doesn't show that they're right.", "quantities": [{"methods_and_checks": ["DFT in VASP at 0 K, in small ordered cells, from structures that the learned potential PET-MAD proposed. Each functional has its own relaxations. A ferroelectric cell's permittivity is that of one frozen domain. So a dopant or strain that makes it more polar can lower it here, and yet raise it at room temperature, by bringing the Curie point nearer. No such permittivity has a check against measurements. Of the checks against measurements that bear on such cells, r²SCAN+rVV10 passed 1 and missed 4, as the members' records say. It missed the check of changes with doping and alloying. A doped cell is one arrangement in one shape of cell, either of which can decide the sign of a change. Undoped rutile TiO₂ is much too soft here. Its permittivity in r²SCAN+rVV10 is about 270 along a and 440 along c, against a measured 90 and 167 at room temperature, and 115 and 251 at 4 K (Samara and Peercy). So it probably turns polar too readily with strain or dopants. In PBEsol even the stress-free crystal distorts, by its vibration at (½, ½, ¼), which the real one doesn't."], "members": [{"member": "0%", "note": "By formal charges, its ions' shifts give a polarisation in µC/cm² of 7.6 in r²SCAN+rVV10, 10.4 in PBEsol and 7.9 in the LDA. Its own record lists a doubt.", "r²SCAN+rVV10": 1.5, "PBEsol": 4.0, "LDA": 3.0}, {"member": "50%", "note": "Its own record lists a doubt."}, {"member": "100%", "note": "Its own record lists a doubt."}]}, {"methods_and_checks": ["DFT in VASP at 0 K, in small ordered cells, from structures that the learned potential PET-MAD proposed. Each functional has its own relaxations. A ferroelectric cell's permittivity is that of one frozen domain. So a dopant or strain that makes it more polar can lower it here, and yet raise it at room temperature, by bringing the Curie point nearer. No such permittivity has a check against measurements. Of the checks against measurements that bear on such cells, r²SCAN+rVV10 passed 1 and missed 4, as the members' records say. It missed the check of changes with doping and alloying. A doped cell is one arrangement in one shape of cell, either of which can decide the sign of a change. Undoped rutile TiO₂ is much too soft here. Its permittivity in r²SCAN+rVV10 is about 270 along a and 440 along c, against a measured 90 and 167 at room temperature, and 115 and 251 at 4 K (Samara and Peercy). So it probably turns polar too readily with strain or dopants. In PBEsol even the stress-free crystal distorts, by its vibration at (½, ½, ¼), which the real one doesn't."], "members": [{"member": "0%", "note": "By formal charges, its ions' shifts give a polarisation in µC/cm² of 7.6 in r²SCAN+rVV10, 10.4 in PBEsol and 7.9 in the LDA. Its own record lists a doubt.", "r²SCAN+rVV10": 2.7, "PBEsol": 5.8, "LDA": 5.1}, {"member": "50%", "note": "Its own record lists a doubt."}, {"member": "100%", "note": "Its own record lists a doubt.", "r²SCAN+rVV10": 8.0}]}, {"quantity": "the permittivity between fields of ±1 MV/cm normal to the film", "methods_and_checks": ["DFT in VASP at 0 K, in small ordered cells, from structures that the learned potential PET-MAD proposed. Each functional has its own relaxations. Of the checks against measurements that bear on such cells, r²SCAN+rVV10 passed none and missed 1, as the members' records say. A doped cell is one arrangement in one shape of cell, either of which can decide the sign of a change."], "members": [{"member": "0%", "note": "The field switches it in PBEsol. Its own record lists a doubt.", "r²SCAN+rVV10": 187.0, "PBEsol": 235.0, "LDA": 175.0}, {"member": "50%", "note": "The field switches it in every functional. Its own record lists a doubt."}, {"member": "100%", "note": "The field switches it in every functional. Its own record lists a doubt."}]}, {"quantity": "the gap, in eV", "methods_and_checks": ["DFT in VASP at 0 K, in small ordered cells, from structures that the learned potential PET-MAD proposed. Each functional has its own relaxations, but for the hybrids and any G₀W₀, which are on the r²SCAN+rVV10 structures. Of the checks against measurements that bear on such cells, HSE06 passed 1 and missed none, as the members' records say. A doped cell is one arrangement in one shape of cell, either of which can decide the sign of a change."], "members": [{"member": "0%", "note": "Its own record lists a doubt.", "r²SCAN+rVV10": 2.31, "PBEsol": 2.01, "LDA": 1.93, "HSE06": 3.51, "dielectric-dependent hybrid": 3.3}, {"member": "50%", "note": "Its own record lists a doubt.", "r²SCAN+rVV10": 2.42, "PBEsol": 2.1, "LDA": 2.02, "HSE06": 3.61, "dielectric-dependent hybrid": 3.46}, {"member": "100%", "note": "Its own record lists a doubt.", "r²SCAN+rVV10": 2.53, "PBEsol": 2.19, "LDA": 2.13, "HSE06": 3.72, "dielectric-dependent hybrid": 3.64}], "agreement": {"margin": 0.02, "all methods": {"on_each_member's_sign": {"agree": 3, "disagree": 0}, "on_each_pair's_order": {"agree": 3, "disagree": 0}}, "PBEsol against r²SCAN+rVV10": {"on_each_member's_sign": {"agree": 3, "disagree": 0}, "on_each_pair's_order": {"agree": 3, "disagree": 0}, "mean_difference": -0.32, "mean_absolute_difference_as_percent_of_the_mean_size": 13.2, "mean_absolute_difference_in_changes_between_members_as_percent_of_their_mean_size": 18.2}, "LDA against r²SCAN+rVV10": {"on_each_member's_sign": {"agree": 3, "disagree": 0}, "on_each_pair's_order": {"agree": 3, "disagree": 0}, "mean_difference": -0.393, "mean_absolute_difference_as_percent_of_the_mean_size": 16.3}, "HSE06 against r²SCAN+rVV10": {"on_each_member's_sign": {"agree": 3, "disagree": 0}, "on_each_pair's_order": {"agree": 3, "disagree": 0}, "mean_difference": 1.19, "mean_absolute_difference_as_percent_of_the_mean_size": 49.3, "mean_absolute_difference_in_changes_between_members_as_percent_of_their_mean_size": 4.5}, "dielectric-dependent hybrid against r²SCAN+rVV10": {"on_each_member's_sign": {"agree": 3, "disagree": 0}, "on_each_pair's_order": {"agree": 3, "disagree": 0}, "mean_difference": 1.05, "mean_absolute_difference_as_percent_of_the_mean_size": 43.3, "mean_absolute_difference_in_changes_between_members_as_percent_of_their_mean_size": 54.5}}}]}